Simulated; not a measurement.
{"material": "amorphous Ni₆₀N₂₂Si₉W₉", "nominal_atomic_percent": {"N": 22.0, "Ni": 60.0, "Si": 9.0, "W": 9.0}, "how_its_cells_were_made": "The learned potential PET-MAD-S 1.6 cooled 6 melts of about 100 atoms (starting temperature 2800 to 3500 K) at 62 to 77 K/ps, with its pressure corrected to DFT's, to 45% of their starting temperature, and then to 300 K in a few ps. VASP, in r²SCAN at one k-point, without spin, then relaxed each glass's atoms and volume at 0 K. Springs keep nitrogen atoms from pairing while a cell is hot, so a real melt might lose that nitrogen as gas. So fast a quench leaves more disorder than a real glass has, and the composition may really crystallise or unmix. A quench can leave far fewer Si–N bonds than a sputtered film has.", "cell": "Number 2 of 6. One cell's values scatter about the glass's.", "atoms_in_the_cell": {"N": 22, "Ni": 60, "Si": 9, "W": 9}, "structure": {"method": "A learned potential's quench, relaxed in r²SCAN by VASP.", "cubic_cell_side_angstrom": 10.318, "positions_angstrom": {"N": [[4.73, 10.19, 9.19], [8.55, 3.65, 9.71], [8.39, 1.44, 6.18], [8.46, 0.82, 2.75], [7.68, 9.62, 8.07], [8.05, 3.66, 2.77], [7.83, 6.56, 9.28], [6.36, 4.34, 7.42], [7.62, 7.12, 2.28], [1.86, 9.61, 0.69], [4.78, 3.19, 2.28], [4.43, 6.63, 8.53], [9.71, 8.75, 9.8], [4.04, 2.55, 9.09], [7.28, 9.28, 0.53], [9.74, 1.27, 9.62], [1.38, 3.14, 9.0], [5.0, 0.23, 6.53], [6.09, 3.15, 4.94], [2.13, 0.16, 8.18], [5.58, 5.0, 0.17], [6.53, 1.92, 10.28]], "Ni": [[2.36, 7.14, 5.45], [3.59, 10.19, 0.39], [0.04, 8.11, 5.43], [2.63, 6.85, 8.54], [3.04, 3.92, 2.48], [2.44, 6.15, 2.68], [4.74, 6.1, 3.93], [6.97, 3.06, 8.79], [7.0, 10.15, 2.2], [9.86, 2.5, 5.79], [2.14, 10.23, 2.45], [4.74, 8.39, 8.74], [1.11, 3.66, 4.35], [9.73, 0.06, 5.91], [6.14, 6.2, 1.53], [8.88, 6.33, 7.72], [7.96, 8.66, 5.04], [4.43, 6.59, 6.67], [6.86, 0.35, 6.73], [8.51, 5.34, 2.05], [0.5, 5.97, 4.15], [0.44, 7.3, 9.35], [0.28, 6.57, 1.47], [4.09, 6.14, 0.07], [0.17, 8.98, 1.39], [1.53, 0.97, 6.62], [1.9, 5.21, 0.46], [9.16, 0.9, 1.04], [5.49, 8.69, 0.74], [8.87, 4.39, 4.34], [3.73, 1.67, 2.1], [2.57, 2.47, 0.01], [1.59, 8.89, 7.27], [5.71, 9.9, 4.68], [2.5, 5.02, 6.78], [7.68, 3.08, 1.0], [3.73, 8.45, 3.91], [9.23, 5.33, 10.02], [8.77, 1.2, 8.0], [9.23, 3.67, 7.98], [0.02, 4.86, 6.23], [6.09, 8.15, 3.04], [7.42, 3.08, 6.36], [9.36, 8.86, 7.81], [1.13, 1.29, 4.24], [3.94, 9.02, 6.27], [2.34, 7.79, 0.65], [6.87, 8.05, 7.3], [7.78, 0.98, 4.49], [1.3, 8.1, 3.31], [4.87, 4.3, 5.9], [0.55, 4.38, 2.21], [6.85, 5.74, 6.21], [3.48, 0.64, 4.45], [5.18, 1.81, 5.69], [0.95, 5.0, 8.68], [2.94, 2.78, 5.69], [7.21, 6.31, 3.94], [9.21, 7.64, 3.19], [9.53, 2.42, 2.97]], "Si": [[2.95, 4.96, 4.62], [0.82, 6.75, 7.15], [8.86, 6.44, 5.42], [4.17, 7.32, 2.0], [1.46, 2.24, 2.17], [1.27, 3.14, 7.21], [5.79, 7.69, 5.28], [1.87, 9.48, 5.0], [4.68, 10.03, 2.57]], "W": [[9.8, 9.98, 3.53], [0.7, 10.18, 9.51], [6.21, 3.99, 3.31], [5.07, 3.15, 0.31], [6.16, 5.74, 8.7], [6.62, 0.12, 9.48], [0.02, 3.1, 0.06], [3.79, 1.12, 7.87], [8.41, 7.59, 0.52]]}}, "density": {"method": "The volume that VASP's r²SCAN gave after the learned potential's quench.", "known_error": "Against 31 measured amorphous metals it was 3% high on average, and its root-mean-square error in a change was 9%.", "g_per_cm3": 8.67}, "resistivity": {"method": "Calculated by the Kubo–Greenwood formula, in r²SCAN without spin, by our plane-wave PAW DFT code, at 500 eV on a shifted 3×3×3 mesh. The formula's delta function is broadened to a half-width of 0.1 eV at 1/e of its height. The conductivity is averaged over the axes. The structure is VASP's relaxed one, with no thermal motion, so the temperature enters only by the Fermi function. Spin–orbit coupling, localisation beyond the cell, and a real sample's impurities, voids and surfaces are left out.", "known_error": "It narrowly missed our bar on 93 measured amorphous metals with under 40% of Mn, Fe and Co. It was about 10% low on average, and the root-mean-square error of the logarithm was 26% (32% among films), against 53% for one constant. By a split made afterwards, the 71 that are based on transition metals give 21% against 28%, with 83% of clearly different pairs in the right order, where our bar is 85%. All ten that measure over 300 µΩ cm came out at 0.4 to 0.7 of that. Only one of the 93 held nitrogen, and none was a boride or phosphide of an early transition metal.", "at_300_k_microohm_cm": 190.0, "at_other_broadenings_microohm_cm": {"0.05 eV": 198.0, "0.2 eV": 186.0, "0.4 eV": 184.0}, "notes_on_the_results": {"cautions": ["Among the checked alloys that were calculated at 100 to 200 µΩ cm, one constant did as well as this method (22%), so a small difference from another such alloy may not be real."]}}, "density_of_states": {"method": "Our sums over the same levels, in r²SCAN without spin, by our plane-wave PAW DFT code, each broadened by exp(−x²/s²) with s = 0.15 eV, and counting both spins.", "known_error": "It wasn't checked against measurements. A measured Sommerfeld coefficient is larger than the bare one, by the electrons' coupling to vibrations and spins.", "at_the_fermi_level_per_ev_and_atom": 0.67}, "run_times": ["r²SCAN ground state and Kubo–Greenwood sums in our DFT code (100 atoms): 158 s on 16 vCPUs (AMD EPYC)."]}